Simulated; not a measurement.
{"series": "The ions of Ti(NMe2)2X2, in the gas", "what_changes": "the ligand X", "about": "These values are gathered from the members' own records, and the series may have further members that aren't given here. A pair of members is compared in the methods that have both. The methods disagree on it if two put it in opposite orders, each by more than any stated margin, and it's otherwise too close to tell if one is within that margin. Signs are counted likewise. A percentage is null where the mean size is within the margin. Agreement between methods doesn't show that they're right.", "quantities": [{"quantity": "the vertical ionisation energy, in eV", "methods_and_checks": ["Single points in PySCF, in a triple-zeta basis with diffuse functions (quadruple zeta for CCSD(T)), on ωB97X-D3(BJ) structures, with a shared spin–orbit shift and, unless the value is vertical, zero-point energy. A member may never have been made. The check that follows covers only the members that are marked as within it. On 24 measured vertical ionisation energies of transition metals' compounds (d⁰ and d¹⁰ halides and oxides, metallocenes and two carbonyls), ωB97M-V is off by a mean of 0.22 eV (2.3%), which passes the limit of 5% that was set beforehand, as do its trends."], "members": [{"member": "TiF2(NMe2)2 (X = F)", "ωB97M-V": 8.46, "PBE0-D3(BJ)": 8.32, "r²SCAN-D4": 8.17, "B2GP-PLYP-D3(BJ)": 8.44}, {"member": "TiCl2(NMe2)2 (X = Cl)", "ωB97M-V": 8.64, "PBE0-D3(BJ)": 8.45, "r²SCAN-D4": 8.31, "B2GP-PLYP-D3(BJ)": 8.61}, {"member": "Ti(NH2)2(NMe2)2 (X = NH2, amido)", "ωB97M-V": 7.81, "PBE0-D3(BJ)": 7.53, "r²SCAN-D4": 7.29, "B2GP-PLYP-D3(BJ)": 7.77}, {"member": "Ti(NMe2)2(OH)2 (X = OH, hydroxo)", "ωB97M-V": 7.96, "PBE0-D3(BJ)": 7.72, "r²SCAN-D4": 7.5, "B2GP-PLYP-D3(BJ)": 7.92}], "agreement": {"margin": 0.05, "all methods": {"on_each_member's_sign": {"agree": 4, "disagree": 0}, "on_each_pair's_order": {"agree": 6, "disagree": 0}}, "PBE0-D3(BJ) against ωB97M-V": {"on_each_member's_sign": {"agree": 4, "disagree": 0}, "on_each_pair's_order": {"agree": 6, "disagree": 0}, "mean_difference": -0.213, "mean_absolute_difference_as_percent_of_the_mean_size": 2.6, "mean_absolute_difference_in_changes_between_members_as_percent_of_their_mean_size": 15.7}, "r²SCAN-D4 against ωB97M-V": {"on_each_member's_sign": {"agree": 4, "disagree": 0}, "on_each_pair's_order": {"agree": 6, "disagree": 0}, "mean_difference": -0.4, "mean_absolute_difference_as_percent_of_the_mean_size": 4.9, "mean_absolute_difference_in_changes_between_members_as_percent_of_their_mean_size": 27.4}, "B2GP-PLYP-D3(BJ) against ωB97M-V": {"on_each_member's_sign": {"agree": 4, "disagree": 0}, "on_each_pair's_order": {"agree": 6, "disagree": 0}, "mean_difference": -0.0325, "mean_absolute_difference_as_percent_of_the_mean_size": 0.4, "mean_absolute_difference_in_changes_between_members_as_percent_of_their_mean_size": 2.3}}}, {"quantity": "the adiabatic ionisation energy, in eV", "methods_and_checks": ["Single points in PySCF, in a triple-zeta basis with diffuse functions (quadruple zeta for CCSD(T)), on ωB97X-D3(BJ) structures, with a shared spin–orbit shift and, unless the value is vertical, zero-point energy. A member may never have been made. Each ion has the lowest form that any start reached. Other isomers weren't searched for, and may lie lower. The check that follows covers only the members that are marked as within it. On 23 measured adiabatic ionisation energies of transition metals' compounds (small oxides, carbonyls, Cp compounds and three monofluorides), ωB97M-V is off by a mean of 0.22 eV (2.9%), which passes the limit of 5% that was set beforehand, as do its trends."], "members": [{"member": "TiF2(NMe2)2 (X = F)", "note": "In the reference determinant of B2GP-PLYP-D3(BJ), TiF2(NMe2)2⁺ is a mixture of spins (⟨S²⟩ is 1.07, against 0.75 for a pure doublet), which makes B2GP-PLYP-D3(BJ) less sure.", "ωB97M-V": 7.7, "PBE0-D3(BJ)": 7.5, "r²SCAN-D4": 7.37, "B2GP-PLYP-D3(BJ)": 7.95}, {"member": "TiCl2(NMe2)2 (X = Cl)", "note": "In the reference determinant of B2GP-PLYP-D3(BJ), TiCl2(NMe2)2⁺ is a mixture of spins (⟨S²⟩ is 1.12, against 0.75 for a pure doublet), which makes B2GP-PLYP-D3(BJ) less sure.", "ωB97M-V": 7.91, "PBE0-D3(BJ)": 7.69, "r²SCAN-D4": 7.56, "B2GP-PLYP-D3(BJ)": 8.22}, {"member": "Ti(NH2)2(NMe2)2 (X = NH2, amido)", "ωB97M-V": 6.99, "PBE0-D3(BJ)": 6.79, "r²SCAN-D4": 6.68, "B2GP-PLYP-D3(BJ)": 6.94}, {"member": "Ti(NMe2)2(OH)2 (X = OH, hydroxo)", "note": "In the reference determinant of B2GP-PLYP-D3(BJ), Ti(NMe2)2(OH)2⁺ is a mixture of spins (⟨S²⟩ is 0.99, against 0.75 for a pure doublet), which makes B2GP-PLYP-D3(BJ) less sure.", "ωB97M-V": 7.02, "PBE0-D3(BJ)": 6.81, "r²SCAN-D4": 6.69, "B2GP-PLYP-D3(BJ)": 7.11}], "agreement": {"margin": 0.05, "all methods": {"on_each_member's_sign": {"agree": 4, "disagree": 0}, "on_each_pair's_order": {"agree": 5, "disagree": 0, "too_close_to_tell": 1}}, "PBE0-D3(BJ) against ωB97M-V": {"on_each_member's_sign": {"agree": 4, "disagree": 0}, "on_each_pair's_order": {"agree": 5, "disagree": 0, "too_close_to_tell": 1}, "mean_difference": -0.208, "mean_absolute_difference_as_percent_of_the_mean_size": 2.8, "mean_absolute_difference_in_changes_between_members_as_percent_of_their_mean_size": 2.0}, "r²SCAN-D4 against ωB97M-V": {"on_each_member's_sign": {"agree": 4, "disagree": 0}, "on_each_pair's_order": {"agree": 5, "disagree": 0, "too_close_to_tell": 1}, "mean_difference": -0.33, "mean_absolute_difference_as_percent_of_the_mean_size": 4.5, "mean_absolute_difference_in_changes_between_members_as_percent_of_their_mean_size": 3.5}, "B2GP-PLYP-D3(BJ) against ωB97M-V": {"on_each_member's_sign": {"agree": 4, "disagree": 0}, "on_each_pair's_order": {"agree": 5, "disagree": 0, "too_close_to_tell": 1}, "mean_difference": 0.15, "mean_absolute_difference_as_percent_of_the_mean_size": 2.4, "mean_absolute_difference_in_changes_between_members_as_percent_of_their_mean_size": 36.0}}}, {"quantity": "the adiabatic electron affinity, in eV", "methods_and_checks": ["Single points in PySCF, in a triple-zeta basis with diffuse functions (quadruple zeta for CCSD(T)), on ωB97X-D3(BJ) structures, with a shared spin–orbit shift and, unless the value is vertical, zero-point energy. A member may never have been made. Each ion has the lowest form that any start reached. Other isomers weren't searched for, and may lie lower. The check that follows covers only the members that are marked as within it. On 36 measured adiabatic electron affinities of transition metals' compounds (mostly oxides and carbonyls, with only two halides), ωB97M-V is off by a mean of 0.20 eV (9.8%), which passes the limit of 12% that was set beforehand, as do its trends."], "members": [{"member": "TiF2(NMe2)2 (X = F)", "ωB97M-V": 0.92, "PBE0-D3(BJ)": 0.74, "r²SCAN-D4": 0.41, "B2GP-PLYP-D3(BJ)": 0.6}, {"member": "TiCl2(NMe2)2 (X = Cl)", "ωB97M-V": 1.64, "PBE0-D3(BJ)": 1.43, "r²SCAN-D4": 1.13, "B2GP-PLYP-D3(BJ)": 1.17}, {"member": "Ti(NH2)2(NMe2)2 (X = NH2, amido)", "ωB97M-V": 0.43, "PBE0-D3(BJ)": 0.25, "r²SCAN-D4": 0.0, "B2GP-PLYP-D3(BJ)": 0.09}, {"member": "Ti(NMe2)2(OH)2 (X = OH, hydroxo)", "ωB97M-V": 0.48, "PBE0-D3(BJ)": 0.3, "r²SCAN-D4": 0.04, "B2GP-PLYP-D3(BJ)": 0.16}], "agreement": {"margin": 0.05, "all methods": {"on_each_member's_sign": {"agree": 2, "disagree": 0, "too_close_to_tell": 2}, "on_each_pair's_order": {"agree": 5, "disagree": 0, "too_close_to_tell": 1}}, "PBE0-D3(BJ) against ωB97M-V": {"on_each_member's_sign": {"agree": 4, "disagree": 0}, "on_each_pair's_order": {"agree": 5, "disagree": 0, "too_close_to_tell": 1}, "mean_difference": -0.188, "mean_absolute_difference_as_percent_of_the_mean_size": 21.6, "mean_absolute_difference_in_changes_between_members_as_percent_of_their_mean_size": 2.2}, "r²SCAN-D4 against ωB97M-V": {"on_each_member's_sign": {"agree": 2, "disagree": 0, "too_close_to_tell": 2}, "on_each_pair's_order": {"agree": 5, "disagree": 0, "too_close_to_tell": 1}, "mean_difference": -0.473, "mean_absolute_difference_as_percent_of_the_mean_size": 54.5, "mean_absolute_difference_in_changes_between_members_as_percent_of_their_mean_size": 7.6}, "B2GP-PLYP-D3(BJ) against ωB97M-V": {"on_each_member's_sign": {"agree": 4, "disagree": 0}, "on_each_pair's_order": {"agree": 5, "disagree": 0, "too_close_to_tell": 1}, "mean_difference": -0.362, "mean_absolute_difference_as_percent_of_the_mean_size": 41.8, "mean_absolute_difference_in_changes_between_members_as_percent_of_their_mean_size": 11.5}}}, {"quantity": "the peak of the total cross section for ionisation by electrons, in Å²", "methods_and_checks": ["The binary-encounter-Bethe (BEB) model, on PySCF's Hartree–Fock orbitals with its threshold moved to DFT's ionisation energy, or on G₀W₀'s levels from ωB97X-D3(BJ). Both have core potentials beyond Ne. On 1 measured peak cross section of a transition metal's compound, BEB on Hartree–Fock's levels is off by 0.30 Å² (2.0%), but that is too few to judge."], "members": [{"member": "TiF2(NMe2)2 (X = F)", "BEB on Hartree–Fock's levels": 19.3, "BEB on G₀W₀'s levels": 22.5}, {"member": "TiCl2(NMe2)2 (X = Cl)", "BEB on Hartree–Fock's levels": 24.1, "BEB on G₀W₀'s levels": 27.7}, {"member": "Ti(NH2)2(NMe2)2 (X = NH2, amido)", "BEB on Hartree–Fock's levels": 24.3, "BEB on G₀W₀'s levels": 28.2}, {"member": "Ti(NMe2)2(OH)2 (X = OH, hydroxo)", "BEB on Hartree–Fock's levels": 22.1, "BEB on G₀W₀'s levels": 25.7}], "agreement": {"BEB on G₀W₀'s levels against BEB on Hartree–Fock's levels": {"on_each_member's_sign": {"agree": 4, "disagree": 0}, "on_each_pair's_order": {"agree": 6, "disagree": 0}, "mean_difference": 3.57, "mean_absolute_difference_as_percent_of_the_mean_size": 15.9, "mean_absolute_difference_in_changes_between_members_as_percent_of_their_mean_size": 12.4}}}, {"quantity": "the mean static electronic polarisability, in Å³", "methods_and_checks": ["ωB97M-V without its VV10 term, in PySCF, with all electrons in x2c-TZVPPall and diffuse functions. The polarisability is the electronic part alone, from the dipole in small static fields. The check that follows covers only the members that are marked as within it. On 16 measured polarisabilities (of hydrides, halides, three metallocenes and OsO4), ωB97M-V is off by a mean of 0.31 Å³ (3.6%), which passes the limit of 6% that was set beforehand, as do its trends."], "members": [{"member": "TiF2(NMe2)2 (X = F)", "ωB97M-V": 16.0}, {"member": "TiCl2(NMe2)2 (X = Cl)", "ωB97M-V": 20.6}, {"member": "Ti(NH2)2(NMe2)2 (X = NH2, amido)", "ωB97M-V": 19.6}, {"member": "Ti(NMe2)2(OH)2 (X = OH, hydroxo)", "ωB97M-V": 17.8}]}]}